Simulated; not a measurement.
{"step": "SiH2F2* → SiHF2* + H*", "face": "CsCl-type RuSi(110)", "about": "Part of a network of reactions for the thermal atomic layer deposition of RuSi on itself. The slab was cut from the crystal at rev-vdW-DF2's lattice (a = 2.931 Å), and is 6.3 Å thick, with its lowest 50% of atoms held and Ru and Si outermost. In rev-vdW-DF2 it had the lowest surface energy of 8 endings of 5 low-index faces that aren't polar, each in its smallest cell, at chemical potentials midway between those of the film's equilibria with its two neighbouring solids. In rev-vdW-DF2's tests of this slab with Cl, CO and an adatom, a finer k-mesh than the energies' moved an energy of adsorption by up to 0.03 eV (1.5%), a wider cell (where the site was the same) by 0.02 eV (1.1%), and more held layers by 0.04 eV (2.2%), where the percentages are of those energies' mean size. The film is taken to be this form of the crystal, though it may grow in another, or be amorphous.", "method": "Plane-wave PAW DFT in our DFT code. rev-vdW-DF2 made the structures and vibrations, from starts that learned potentials proposed, and r²SCAN+rVV10, optB88-vdW and RPBE are single points on those structures. optB88-vdW is close kin to rev-vdW-DF2, so their agreement shows little, and RPBE has no dispersion, so it binds large fragments too weakly. A star marks what is adsorbed. Each fragment is alone in its cell on a clean face, where a film that grows is crowded and rough. Energies are electronic, with no zero-point energy unless they say so. The slab is Ru32Si32, with its lowest 32 atoms held, in a cell of 0.97 nm² by 22.5 Å, with a dipole correction. Its k-mesh is 2×2 shifted for structures and 3×3 for energies, which are extrapolated from a Gaussian smearing of 0.2 eV. Each energy had a search for lower electronic states. rev-vdW-DF2's also tested for a magnet, and the other methods have spin only where it found one. Wavenumbers are with the slab held still, so by the reduced mass the stretch of a bond to one of its atoms is too low, by up to about half where that atom is much the lighter. Reactants and products are each at their lowest found, and apart, from runs that aren't among those timed here. For a metal complex that any cycle doses, a whole silane, H2, O2, O3 and N2O, that is only among the forms in which it lands from the gas. Free molecules and solids were relaxed in rev-vdW-DF2 too, in cells and meshes of their own, and each method has one cutoff for them and the slab. Atoms count as bonded within 1.22 times the sum of their covalent radii plus 0.1 Å, and hollows of different stacking aren't told apart.", "search": "The learned potential PET-MAD began 18 scans and 40 guesses with the bonds half made, and refined the lowest, which it also tried at 24 other places. DFT tried 1 of the lowest paths, and a lower one may exist. Moves between sites and conformers are taken to be faster than the step. One calculator jumped between all these structures, which is the likely cause of any warning on its trajectory's energy.", "known_errors": ["Against 15 barriers of small molecules on Ru, Rh, Ir and NiAl, derived from measurements (three are those of functionals that match molecular beams, one of them RPBE), the mean absolute error was 0.41 eV (46% of the mean size) in rev-vdW-DF2, 0.50 (55%) in r²SCAN+rVV10, 0.35 (39%) in optB88-vdW and 0.16 (18%) in RPBE. On average rev-vdW-DF2 put the 7 from the gas 0.56 eV (77%) too low, the 5 splittings on the surface 0.29 eV (31%) too low and the 3 recombinations 0.28 eV (22%) too high. In rev-vdW-DF2, 29 differences between them of over 0.2 eV (0.87 on average) were 58% off, and 86% had the right sign. So rev-vdW-DF2 missed our pass mark (0.2 eV and 25%, with differences under 50% off and 85% right in sign). RPBE met it. Trends between faces are barely tested. No measured case had a halogen, a precursor or a large ligand, or was on Mo or a silicide.", "A random 162 steps were searched again on PET-MAD alone, about three times as hard and from another seed. In rev-vdW-DF2 its top was over 0.1 eV lower (about 14% of a typical barrier) in 24, and that much higher in 11. Only 10 of the lower ones were converged saddles that lead to the products, and those were at most 0.5 eV lower.", "As a test of the program alone, VASP made r²SCAN+rVV10 single points on the same structures for 1099 steps of smaller fragments without spin. Its barriers differed from our DFT code's by a mean 0.004 eV (0.6% of their mean size), and by at most 0.03."], "outcome": "The top is a saddle that was converged on DFT's forces, with a negative curvature along its mode. DFT relaxations from its two sides gave the structures before and after it. Those could stop at 0.05 eV/Å, so either may be a shelf and no true minimum.", "top_above_the_reactants_eV": {"rev-vdW-DF2": 0.36, "r²SCAN+rVV10": 0.47, "optB88-vdW": 0.36, "RPBE": 0.41, "range": "0.11 eV, 27% of their mean size (0.11 eV without RPBE)"}, "top_above_the_free_molecule_eV": {"rev-vdW-DF2": -1.25, "r²SCAN+rVV10": -1.41, "optB88-vdW": -1.06, "RPBE": -0.53, "range": "0.88 eV, 83% of their mean size (0.35 eV without RPBE)", "signs": "agree"}, "reaction_energy_eV": {"rev-vdW-DF2": 0.03, "r²SCAN+rVV10": 0.09, "optB88-vdW": 0.01, "RPBE": 0.05, "range": "0.08 eV, of values near zero (0.08 eV without RPBE)", "signs": "too near zero to tell"}, "rates": {"about": "By transition-state theory, at kT/h over the highest in free energy of the top and the two sides, with no tunnelling, diffusion or count of equivalent paths. Where two fragments meet, a constant is per site, and is to be multiplied by both coverages. The adsorbate's atoms vibrate harmonically on a rigid slab, with imaginary modes and those under 50 cm⁻¹ raised to that, which understates the entropy of what is loosely bound.", "°C": [200, 300, 400], "forward": {"rev-vdW-DF2_zero_point_change_to_the_top_eV": -0.08, "rev-vdW-DF2_prefactor_over_the_top_at_300_°C_per_s": "2.0e+13", "log10_rate_constant_per_s": {"rev-vdW-DF2": [10.2, 10.8, 11.3], "r²SCAN+rVV10": [9.0, 9.9, 10.4], "optB88-vdW": [10.2, 10.8, 11.2], "RPBE": [9.7, 10.4, 10.9], "range": [1.2, 0.9, 0.9], "range_without_RPBE": [1.2, 0.9, 0.9]}}, "backward": {"rev-vdW-DF2_zero_point_change_to_the_top_eV": -0.04, "rev-vdW-DF2_prefactor_over_the_top_at_300_°C_per_s": "7.9e+12", "log10_rate_constant_per_s": {"rev-vdW-DF2": [9.8, 10.4, 10.8], "r²SCAN+rVV10": [9.3, 10.0, 10.5], "optB88-vdW": [9.5, 10.1, 10.6], "RPBE": [9.5, 10.1, 10.6], "range": [0.5, 0.4, 0.3], "range_without_RPBE": [0.5, 0.4, 0.3]}}, "from_the_gas": {"about": "Of an ideal gas that is trapped at every collision, and then either leaves or takes this step, on 15 sites a nm².", "collisions_per_site_and_s_at_10_Pa": [9800.0, 8900.0, 8200.0], "log10_chance_per_collision": {"rev-vdW-DF2": [0.0, 0.0, 0.0], "r²SCAN+rVV10": [0.0, 0.0, 0.0], "optB88-vdW": [0.0, 0.0, 0.0], "RPBE": [0.0, 0.0, 0.0], "range": [0.0, 0.0, 0.0], "range_without_RPBE": [0.0, 0.0, 0.0]}}}, "in_rev-vdW-DF2": {"apart": {"SiH2F2*": "Si to 2 Ru; H to 1 Ru (×2)", "SiHF2*": "Si to 2 Ru; H to 1 Ru", "H*": "H to 1 Ru"}, "along_the_path": {"before": {"eV_against_the_top_on_the_structures_mesh": -0.36, "parting_Si2–H4_Å": 1.81, "bonded": "Si to 2 Ru; H to 1 Ru (×2)"}, "top": {"eV_against_the_top_on_the_structures_mesh": 0.0, "parting_Si2–H4_Å": 3.27, "bonded": "Si to 2 Ru; H to 1 Ru (×2)"}, "after": {"eV_against_the_top_on_the_structures_mesh": -0.24, "parting_Si2–H4_Å": 4.31, "bonded": "Si to 2 Ru; H to 1 Ru (×2)"}}, "at_the_top": {"bonds_to_the_slab_Å": {"Si2–Ru(s)": [2.36, 2.47], "H3–Ru(s)": [1.7], "H4–Ru(s)": [1.69]}, "own_bonds_Å": {"F1–Si2": 1.61, "Si2–H3": 1.78, "Si2–F5": 1.61}, "bader_charge_e": -0.06, "bader_charges_e": {"F1": -0.85, "Si2": 2.17, "H3": -0.38, "H4": -0.14, "F5": -0.85}, "work_function_eV": {"clean": 5.14, "with_it": 5.55}, "d_band_centre_of_the_bonded_atoms_when_clean_eV": -1.33, "largest_move_of_a_slab_atom_Å": 0.19, "wavenumbers_cm-1": "470i 61 106 111 179 192 269 281 363 476 816 850 933 1563 1704", "structure_Å": "F1 0.00 0.00 2.94; Si2 -1.01 0.75 1.93; H3 0.01 2.19 1.72; H4 -2.86 -1.85 1.23; F5 -2.05 1.44 2.94; Ru(s) -0.10 2.05 0.03; Ru(s) -1.77 -0.33 -0.02; Ru(s) -3.45 -2.70 -0.11"}}, "doubts": ["Some of these results are doubtful; see the notes after them."], "notes_on_the_results": {"doubts": ["On PET-MAD the molecule broke as it landed in 51 of 112 tries, so it probably also has a faster way to split than this one."]}, "run_times": ["a search for a fragment's poses with the learned potential PET-MAD (69 atoms): 524 s on 16 vCPUs (AMD EPYC).", "a search for a step's saddles with the learned potential PET-MAD (69 atoms): 426 s on 16 vCPUs (AMD EPYC).", "rev-vdW-DF2 search for a saddle and its ends in our DFT code, with the learned potential PET-MAD choosing the steps (69 atoms): 627 s on 16 vCPUs (AMD EPYC).", "rev-vdW-DF2 relaxation of a slab in our DFT code (64 atoms): 22 s on 16 vCPUs (AMD EPYC).", "rev-vdW-DF2 single point on a slab in our DFT code, with a search for lower electronic states, 3 runs (64 to 69 atoms): 13 to 135 s each on 16 vCPUs (AMD EPYC).", "r²SCAN+rVV10 single point on a slab in our DFT code, with a search for lower electronic states, 2 runs (64 to 69 atoms): 57 to 64 s each on 16 vCPUs (AMD EPYC).", "optB88-vdW single point on a slab in our DFT code, with a search for lower electronic states, 2 runs (64 to 69 atoms): 25 to 81 s each on 16 vCPUs (AMD EPYC, Intel Xeon).", "RPBE single point on a slab in our DFT code, with a search for lower electronic states, 2 runs (64 to 69 atoms): 15 to 70 s each on 16 vCPUs (AMD EPYC, Intel Xeon).", "rev-vdW-DF2 force constants of an adsorbate by finite differences in our DFT code (69 atoms): 435 s on 16 vCPUs (Intel Xeon)."]}